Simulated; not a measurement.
{"formula": "BiIrO4", "space_group": "C2/c", "property": "plasma frequency and Fermi velocity", "method": {"name": "r²SCAN", "program": "The DFT code and BoltzTraP2 26.3.1", "known_error": "In our tests on 28 metals, its plasma frequencies missed the measured ones by 13% in the median and were mostly too high, most of all in the magnets Fe and FeSn, at 1.7 and 2.6 times the measured."}, "notes": ["BoltzTraP2 interpolated the bands from 557 irreducible k-points. The sums over the Fermi surface are at 300 K, without spin–orbit coupling. The plasma frequency is Drude's, unscreened. All electrons are taken to have one mean free path λ, which isn't calculated. Correlations that make electrons heavier are left out.", "These are the figures of the magnetic order that is given, and can change much with that order.", "The remaining notes are on the crystal's structure and ground state.", "Without a U, r²SCAN can turn an insulating oxide or halide with moments into a metal.", "The magnetic orders were compared without spin–orbit coupling, which is strong on Ir, and can change which is lowest.", "r²SCAN can give a metal moments that are too large, or that the real one lacks, and can choose the wrong order."], "caution": "Some of these results are doubtful; see the notes after them.", "values": {"plasma_frequency_eV": 0.76, "rms_fermi_velocity_1e5_m_per_s": 1.15, "resistivity_times_mean_free_path_1e-16_ohm_m2": 111, "lowest_plasma_frequency_eV": 0.71, "highest_plasma_frequency_eV": 0.82, "resistivity_times_mean_free_path_along_best_axis_1e-16_ohm_m2": 99.1, "resistivity_times_mean_free_path_along_worst_axis_1e-16_ohm_m2": 119}, "structure": {"cell": {"a": 11.894, "b": 4.845, "c": 5.355, "beta": 106.62}, "sites": [["Bi", "4e", 0, 0.2502, 0.25], ["Ir", "4c", 0.25, 0.25, 0], ["O", "8f", 0.0962, 0.4065, 0.9656], ["O", "8f", 0.1874, 0.05, 0.6735]], "relaxed_in": "r²SCAN", "starting_structure": "a calculated one from the Open Quantum Materials Database"}, "ground_state": {"method": "r²SCAN", "program": "dft", "energy_above_hull_meV_per_atom": 7, "magnetic_order": "antiferromagnetic"}, "notes_on_the_results": {"notes": ["The plasma frequency is 0.82 eV along c, 0.73 along b and 0.71 normal to the bc plane, with a root mean square of 0.76. On their own k-mesh, these sums have 0.21 states per eV and atom at the Fermi level.", "The resistivity times λ is 99.1 × 10⁻¹⁶ Ω m² at 6° from the normal to the ab plane and 119 across that direction, with a harmonic mean of 111.", "In this method it has few carriers, whose number rests on a slight overlap of the bands, so these figures are only rough.", "The remaining notes are on the crystal's structure and ground state.", "Spin–orbit coupling takes the ground state's density of states at the Fermi level from 0.28 to 0.41 per eV per atom."]}, "run_times": {"this_property": ["r²SCAN single point with band energies, 6 runs (24 atoms, 320 k-points, spin-polarised): from 82 s (bands at 85 k-points) to 2.3 min (bands at 320 k-points) on 16 vCPUs (AMD EPYC), summing to 12 min.", "BoltzTraP2, band interpolation and Boltzmann transport, 3 runs (24 atoms, 14 bands): from 4 s (85 irreducible k-points) to 6 s (557 irreducible k-points) on 4 vCPUs (AMD EPYC), summing to 15 s.", "Together these used 3.1 vCPU-hours."]}}